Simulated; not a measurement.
{"formula": "Y3Mg3Rh2Au", "space_group": "P-62m", "property": "Mössbauer parameters", "of": {"nucleus": "197Au"}, "method": {"name": "r²SCAN", "program": "dft", "known_error": "Those of linear gold(I) were 11 to 38% too small, and those of square-planar gold(III) up to 1.9 mm/s off, most of all where the measured one is near zero."}, "notes": ["Spin–orbit coupling is left out, which can move the gradients at and beside Au. In our tests it moved some heavy elements' by next to nothing, and Bi's in Bi₂Se₃ by over half.", "The line was fitted to shifts from −1.47 to +2.45 mm/s, so one outside that range may be further off."], "values": {"sites": {"Au": {"isomer_shift_mm_per_s": null, "quadrupole_splitting_mm_per_s": 1.43, "Vzz_1e21_V_per_m2": 13.5, "asymmetry": 0, "Vzz_axis": "along c"}}}, "structure": {"cell": {"a": 7.406, "c": 4.021}, "sites": [["Y", "3f", 0.4166, 0, 0], ["Mg", "3g", 0.7484, 0, 0.5], ["Rh", "2d", "1/3", "2/3", 0.5], ["Au", "1a", 0, 0, 0]], "relaxed_in": "r²SCAN", "starting_structure": "a calculated one from the Open Quantum Materials Database"}, "ground_state": {"method": "r²SCAN", "program": "dft", "energy_above_hull_meV_per_atom": 15, "magnetic_order": "none"}, "notes_on_the_results": {"notes": ["The parameters are for atoms at rest. Velocities are for the γ ray of 77.3 keV. The splitting has the sign of eQVzz, for the ground level's tabulated quadrupole moment Q of +547 mb (Stone, IAEA, INDC(NDS)-0833, 2021).", "At Au the isomer shift comes out as +6.79 mm/s.", "At Au, a coarser mesh of k-points changes the quadrupole splitting by 0.16 mm/s.", "By Löwdin's projections in the DFT code, Au's d orbitals hold 9.73 electrons, and dxy + dx²−y² − (dxz + dyz)/2 − dz² is −0.04, with z along the axis of Vzz. These counts move charge from anions to cations, so they compare only between sites with like neighbours, and to about 0.03 electron. A positive imbalance makes Vzz more positive, but uneven p orbitals, which aren't counted, often outweigh it.", "The isomer shift is against a source in Pt, from the density at the nucleus by a straight line that is fitted to the measured shifts of 12 sites. It misses those by nearly a fifth of their range, so the shift isn't given as a value."]}, "run_times": {"this_property": ["r²SCAN single point with electric field gradients (9 atoms, 2,420 k-points): 2.7 min on 4 vCPUs (Intel Xeon).", "r²SCAN single point with electric field gradients on a coarser k-mesh as a check (9 atoms, 1,296 k-points): 42 s on 4 vCPUs (AMD EPYC).", "r²SCAN single point (9 atoms, 588 k-points): 27 s on 4 vCPUs (AMD EPYC).", "Together these used 15 vCPU-minutes."]}}